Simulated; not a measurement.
{"formula": "Cd", "space_group": "P6_3/mmc", "property": "the elastic constants, and the bulk, shear and Young's moduli, in a hybrid", "method": {"name": "small strains in a hybrid, starting from the crystal as relaxed in r²SCANh", "program": "dft", "run_in": "r²SCANh", "as_run": ["The DFT code strained the relaxed crystal in r²SCANh. Its stresses are corrected for a coarse k-mesh by runs of r²SCAN. r²SCAN has next to no gap there, so that correction is rough. With unscreened exchange a metal's shear constants may be further off."], "by_quantity": ["bulk modulus: r²SCANh, Hill's mean"], "in_general": "The crystal is strained slightly along each independent direction, in the hybrid that relaxed it and its own magnetic order. Each cell's atoms are relaxed on a coarse k-mesh, and r²SCAN's change of stress on a fine one corrects for that, except in a magnetic or correlated insulator, or where a strain nearly closes r²SCAN's gap. The moduli are Hill's means at 0 K. The DFT code relaxes the crystal and each strained cell's atoms, and gives the stresses. Our own scripts combine them and fit the constants."}, "caution": "Some of these results are doubtful; see the notes after them.", "values": {"bulk_modulus_in_GPa": 53, "shear_modulus_in_GPa": 29, "Young's_modulus_in_GPa": 74}, "structure": {"cell": {"a": 2.985, "c": 5.621}, "sites": [["Cd", "2c", "1/3", "2/3", 0.25]], "relaxed_in": "r²SCANh", "starting_structure": "a measured one from the Crystallography Open Database"}, "notes_on_the_results": {"notes": ["The DFT code strained the relaxed crystal in r²SCANh. Its stresses are corrected for a coarse k-mesh by runs of r²SCAN. r²SCAN has next to no gap there, so that correction is rough. With unscreened exchange a metal's shear constants may be further off.", "Elastic constants in GPa (atoms relaxed under strains of about 2%, x along a and y in the plane of a and b): C₁₁ = 128, C₁₂ = 42.0, C₁₃ = 36.9, C₃₃ = 49.2, C₄₄ = 25.3.", "A polycrystal, by Hill's mean: bulk modulus 53.2 GPa, shear modulus 29.0 GPa, Young's modulus 73.7 GPa, Poisson's ratio 0.27.", "With 1,800 k-points on the coarse mesh in place of 1,183, the bulk and shear moduli are 53.6 and 29.7 GPa, and single strains' stiffnesses move by up to 9%.", "Held at the hybrid's lattice and not its own, and with its atoms relaxed, r²SCAN gives a bulk modulus of 52.5 GPa and a shear modulus of 23.6 GPa."], "on_the_method": {"caveats": ["With 1,800 k-points on the coarse mesh in place of 1,183, the bulk and shear moduli are 53.6 and 29.7 GPa, and single strains' stiffnesses move by up to 9%."]}}, "run_times": {"this_calculation": ["r²SCAN relaxation in a fixed cell for the elastic constants, 5 runs (2 atoms, 10,935 k-points): from 4 s (1 step) to 79 s (4 steps) on 16 vCPUs, summing to 2.1 min.", "r²SCANh relaxation in a fixed cell for the elastic constants, 4 runs (2 atoms, 1,183 k-points): from 44 s (1 step) to 4.2 min (3 steps) on 16 vCPUs, summing to 8.4 min.", "r²SCAN single point for the elastic constants, 10 runs (2 atoms): from 2 s (1,183 k-points) to 10 s (1,800 k-points) on 4 vCPUs, summing to 54 s.", "r²SCAN single point for the elastic constants, 2 runs (2 atoms, 10,935 k-points): 15 to 21 s each on 16 vCPUs.", "r²SCANh single point for the elastic constants, 4 runs (2 atoms, 1,800 k-points): 38 s to 4.5 min each on 16 vCPUs (Intel Xeon), summing to 8.5 min.", "Together these used 5.3 vCPU-hours."]}}